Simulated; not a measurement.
{"formula": "RbPaBi2", "space_group": "R-3m", "property": "spin–orbit splittings at the band edges", "method": {"name": "r²SCAN with spin–orbit coupling", "program": "dft", "known_error": "In our tests on 11 semiconductors with no atom heavier than tellurium, r²SCAN's split-off energies were typically 5% under the measured ones (in Carrier and Wei, arXiv:cond-mat/0403409), while its gaps are usually too narrow, and its spin splittings have had only one test against measurement (Sakano et al., arXiv:1205.3005)."}, "notes": ["The bands, and so the gap, were made self-consistent with spin–orbit coupling, with no atom moved.", "The crystal has an inversion, which with time reversal keeps every level twofold, so no band's spins are split.", "Coordinates of k are in the reciprocal axes of the conventional cell.", "The remaining notes are on the crystal's structure and ground state.", "Few compounds of Pa have been made, so a missing competing phase is likelier than usual.", "The ground state's two gaps alone don't show whether spin–orbit coupling has inverted the bands.", "Without spin–orbit coupling, the gap in r²SCAN+rVV10 of a compound of Pb, Bi or Po can be far wider than the real one, as it is in PbTe and Bi₂Te₃.", "With spin–orbit coupling a gap in r²SCAN+rVV10 is usually too narrow, unless the bands are inverted, so it needn't be nearer the real one than the gap without."], "caution": "Some of these results are doubtful; see the notes after them.", "structure": {"cell": {"a": 4.614, "c": 25.447}, "sites": [["Rb", "3a", 0, 0, 0], ["Pa", "3b", 0, 0, 0.5], ["Bi", "6c", 0, 0, 0.2309]], "relaxed_in": "r²SCAN+rVV10", "starting_structure": "a calculated one from the Alexandria database"}, "values": {"r²SCAN_gap_without_the_coupling_eV": 0.87, "r²SCAN_gap_with_the_coupling_eV": 0.62, "valence_top_at": "Γ", "conduction_bottom_at": "zone-boundary point k = (0, 0, 1.5)", "valence_spin_splitting_meV": 0, "valence_spin_splitting_coefficient_α_eV_Å": 0, "conduction_spin_splitting_meV": 0, "conduction_spin_splitting_coefficient_α_eV_Å": 0}, "ground_state": {"method": "r²SCAN+rVV10", "program": "dft", "energy_above_hull_meV_per_atom": 3, "magnetic_order": "none"}, "notes_on_the_results": {"notes": ["In so narrow a gap the coupling may have inverted the bands, which this calculation doesn't check.", "Without the coupling, the conduction edge at the zone-boundary point k = (0, 0, 1.5) has three levels within 266 meV. With it, the second pair of levels there lies 525 meV higher than the first, and the third 630 meV higher. The closest fit to one threefold level has a split-off energy of 525 meV. That doesn't count as a value, since they may be unrelated f levels of Pa.", "Without the coupling, the valence edge isn't a threefold level that lies clear of the other bands, so it gets no split-off energy."]}, "run_times": {"this_property": ["r²SCAN single point, 2 runs (4 atoms): 9 s (64 k-points) and 12 s (256 k-points) on 4 vCPUs (Intel Xeon).", "r²SCAN single point with band energies, 2 runs (4 atoms, 196 k-points): 13 s (bands at 98 k-points) and 15 s (bands at 35 k-points) on 4 vCPUs (Intel Xeon).", "r²SCAN+SOC single point with band energies (4 atoms, 108 k-points, with a search for the band edges over many further k-points): 7 s on 16 vCPUs (Intel Xeon).", "Together these used 5.1 vCPU-minutes."]}}